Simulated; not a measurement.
{"formula": "La2Cu2O2SeS", "space_group": "P4mm", "property": "refractive index and optical absorption", "method": {"name": "r²SCAN by independent particles, moved to HSE06's gap, without excitons, local fields, phonons or spin–orbit coupling", "program": "dft", "known_error": "In our tests on 54 crystals with direct gaps over 1.2 eV, it missed the refractive index measured below the gap by 3% on average, while Abbe numbers were about a quarter too high, and absorption near the edge was often only half the measured."}, "notes": ["r²SCAN misplaces the f levels of La, so the transitions from or to them are unreliable.", "The onsets share the error of HSE06's gap. In our tests on 80 compounds of Cu or Ag, HSE06 missed the measured gap by 0.35 eV on average, and was usually too narrow.", "The remaining notes are on the crystal's structure and ground state.", "r²SCAN binds monovalent Cu in oxides too weakly against divalent Cu and the metal, by about 0.1 eV for each Cu atom in our test against measurement. So it makes Cu₂O unstable against CuO and Cu, though the real one is stable.", "r²SCAN puts Cu's and Ag's filled d levels too high, so such a compound's gap is typically 0.6 to 1.1 eV too narrow, and can close."], "structure": {"cell": {"a": 4.017, "c": 8.691}, "sites": [["La", "1a", 0, 0, 0], ["La", "1b", 0.5, 0.5, 0.2883], ["Cu", "2c", 0.5, 0, 0.6621], ["O", "2c", 0.5, 0, 0.1439], ["Se", "1a", 0, 0, 0.485], ["S", "1b", 0.5, 0.5, 0.8097]], "relaxed_in": "r²SCAN", "starting_structure": "a calculated one from the Materials Project"}, "values": {"refractive_index_at_long_wavelengths": 2.51, "electronic_permittivity": 6.31, "refractive_index_at_589_nm": 2.66, "refractive_index_at_589_nm_by_polarisation": {"across c": 2.71, "along c": 2.57}, "birefringence_at_long_wavelengths": 0.102, "birefringence_at_589_nm": 0.142, "abbe_number": 12, "onset_of_direct_absorption_at_1_per_μm_eV": 2.91, "onset_above_band_gap_eV": 0.12, "onset_of_direct_absorption_at_10_per_μm_eV": 3.47, "direct_absorption_at_589_nm_per_μm": 0, "efficiency_of_an_ideal_solar_cell_0.5_μm_thick_by_direct_absorption_percent": 5.7}, "ground_state": {"method": "r²SCAN", "program": "dft", "energy_above_hull_meV_per_atom": 1, "magnetic_order": "none"}, "notes_on_the_results": {"notes": ["Every transition is moved up by 0.91 eV, which makes the least direct gap 2.79 eV, as in HSE06. That is also its band gap.", "The transition across r²SCAN's least direct gap, at Γ, is weak: its Kane energy 2|p|²/m is 0.01 eV, as a mean over polarisations (0.02 across c and 0.00 along c). That is summed over the 2 transitions within about 0.03 eV of the lowest. The first transition at that point whose mean Kane energy is 1 eV or more lies 0.29 eV higher.", "Some polarisation reaches 1 per μm at 2.89 eV, and at 3.46 eV all of them do, a spread of 0.58 eV. By axis, it is first reached at 2.89 eV across c and 3.46 eV along c.", "Up to 10 eV, the mean ε₂, smoothed, has peaks of 8.3 at 4.5 eV and 10 at 7.8 eV.", "Sunlight (AM1.5G) offers 3.2 mA/cm² above the band gap of 2.79 eV, of which a film 500 nm thick on a mirror, with no reflection at its front, absorbs 2.5. With only the radiative loss of a perfect absorber with that gap, a film's efficiency would be 5.7%."]}, "run_times": {"this_property": ["HSE06 single point (8 atoms, 64 k-points): 11 s on 16 vCPUs (AMD EPYC).", "r²SCAN single point with independent-particle optics, 2 runs (8 atoms, 128 k-points): 15 s (1 k-point for the optics, 37 empty bands) and 75 s (53 empty bands) on 4 vCPUs (AMD EPYC).", "Together these used 8.9 vCPU-minutes."]}}